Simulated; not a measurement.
{"step": "CHCHCHC* + O* → CCHCHC* + OH*", "face": "Ni(111)", "about": "Part of a network of reactions for the thermal atomic layer deposition of Ni on itself. The slab was cut from the crystal at rev-vdW-DF2's lattice (a = 3.497 Å), and is 6.1 Å thick, with its lowest 50% of atoms held. It's a magnet in rev-vdW-DF2, with up to 0.7 μB on an atom, and the learned potentials that proposed its structures take no spin. In rev-vdW-DF2's tests of this slab with Cl, CO and an adatom, a finer k-mesh than the energies' moved an energy of adsorption by up to 0.01 eV (0.8%), a wider cell (where the site was the same) by 0.007 eV (0.4%), and more held layers by 0.01 eV (0.6%), where the percentages are of those energies' mean size. r²SCAN+rVV10 makes the clean slab a stronger magnet than rev-vdW-DF2 does (0.81 μB an atom against 0.65), and can stand apart on it: counted from CH₄ and H₂, it puts a C atom 0.48 eV higher, against at most 0.13 on the pure metals without spin.", "method": "Plane-wave PAW DFT in our DFT code. rev-vdW-DF2 made the structures and vibrations, from starts that learned potentials proposed, and r²SCAN+rVV10, optB88-vdW and RPBE are single points on those structures. optB88-vdW is close kin to rev-vdW-DF2, so their agreement shows little, and RPBE has no dispersion, so it binds large fragments too weakly. A star marks what is adsorbed. Each fragment is alone in its cell on a clean face, where a film that grows is crowded and rough. Energies are electronic, with no zero-point energy unless they say so. The slab is Ni64, with its lowest 32 atoms held, in a cell of 0.85 nm² by 22.5 Å, with a dipole correction. Its k-mesh is 2×2 shifted for structures and 3×3 shifted for energies, which are extrapolated from a Gaussian smearing of 0.2 eV. Each energy had a search for lower electronic states. rev-vdW-DF2's also tested for a magnet, and the other methods have spin only where it found one. Wavenumbers are with the slab held still, so by the reduced mass the stretch of a bond to one of its atoms is too low, by up to about half where that atom is much the lighter. Reactants and products are each at their lowest found, and apart, from runs that aren't among those timed here. Atoms count as bonded within 1.22 times the sum of their covalent radii plus 0.1 Å, and hollows of different stacking aren't told apart.", "search": "The learned potential PET-MAD began 18 scans and 40 guesses with the bonds half made, and refined the lowest, which it also tried at 24 other places. Another learned potential climbed from 32 copies of the lowest tops. DFT tried 3 of the lowest paths, and a lower one may exist. Moves between sites and conformers are taken to be faster than the step. One calculator jumped between all these structures, which is the likely cause of any warning on its trajectory's energy.", "known_errors": ["Against 15 barriers of small molecules on Ru, Rh, Ir and NiAl, derived from measurements (three are those of functionals that match molecular beams, one of them RPBE), the mean absolute error was 0.41 eV (46% of the mean size) in rev-vdW-DF2, 0.50 (55%) in r²SCAN+rVV10, 0.35 (39%) in optB88-vdW and 0.16 (18%) in RPBE. On average rev-vdW-DF2 put the 7 from the gas 0.56 eV (77%) too low, the 5 splittings on the surface 0.29 eV (31%) too low and the 3 recombinations 0.28 eV (22%) too high. In rev-vdW-DF2, 29 differences between them of over 0.2 eV (0.87 on average) were 58% off, and 86% had the right sign. So rev-vdW-DF2 missed our pass mark (0.2 eV and 25%, with differences under 50% off and 85% right in sign). RPBE met it. Trends between faces are barely tested. No measured case had a halogen, a precursor or a large ligand, or was on Mo or a silicide.", "A random 162 steps were searched again on PET-MAD alone, about three times as hard and from another seed. In rev-vdW-DF2 its top was over 0.1 eV lower (about 14% of a typical barrier) in 24, and that much higher in 11. Only 10 of the lower ones were converged saddles that lead to the products, and those were at most 0.5 eV lower.", "As a test of the program alone, VASP made r²SCAN+rVV10 single points on the same structures for 1099 steps of smaller fragments without spin. Its barriers differed from our DFT code's by a mean 0.004 eV (0.6% of their mean size), and by at most 0.03."], "outcome": "The top is a saddle that was converged on DFT's forces, with a negative curvature along its mode. DFT relaxations from its two sides gave the structures before and after it. Those could stop at 0.05 eV/Å, so either may be a shelf and no true minimum.", "top_above_the_reactants_eV": {"rev-vdW-DF2": 1.44, "r²SCAN+rVV10": 1.48, "optB88-vdW": 1.41, "RPBE": 1.29, "range": "0.19 eV, 14% of their mean size (0.07 eV without RPBE)"}, "reaction_energy_eV": {"rev-vdW-DF2": 0.15, "r²SCAN+rVV10": 0.02, "optB88-vdW": 0.13, "RPBE": 0.15, "range": "0.13 eV, 116% of their mean size (0.13 eV without RPBE)", "signs": "too near zero to tell"}, "rates": {"about": "By transition-state theory, at kT/h over the highest in free energy of the top and the two sides, with no tunnelling, diffusion or count of equivalent paths. Where two fragments meet, a constant is per site, and is to be multiplied by both coverages. The adsorbate's atoms vibrate harmonically on a rigid slab, with imaginary modes and those under 50 cm⁻¹ raised to that, which understates the entropy of what is loosely bound.", "°C": [200, 300, 400], "forward": {"rev-vdW-DF2_zero_point_change_to_the_top_eV": -0.16, "rev-vdW-DF2_prefactor_over_the_top_at_300_°C_per_s": "2.7e+13", "log10_rate_constant_per_s": {"rev-vdW-DF2": [-0.4, 2.1, 3.9], "r²SCAN+rVV10": [-0.8, 1.8, 3.6], "optB88-vdW": [0.0, 2.4, 4.1], "RPBE": [1.2, 3.4, 5.0], "range": [2.0, 1.6, 1.4], "range_without_RPBE": [0.8, 0.6, 0.5]}}, "backward": {"rev-vdW-DF2_zero_point_change_to_the_top_eV": -0.16, "rev-vdW-DF2_prefactor_over_the_top_at_300_°C_per_s": "1.3e+13", "log10_rate_constant_per_s": {"rev-vdW-DF2": [1.0, 3.2, 4.7], "r²SCAN+rVV10": [-0.8, 1.7, 3.4], "optB88-vdW": [1.2, 3.3, 4.8], "RPBE": [2.6, 4.5, 5.8], "range": [3.4, 2.8, 2.4], "range_without_RPBE": [2.0, 1.6, 1.4]}}}, "in_rev-vdW-DF2": {"apart": {"CHCHCHC*": "C to 3 Ni (×2); C to 1 Ni (×2)", "O*": "O to 3 Ni", "CCHCHC*": "C to 3 Ni (×2); C to 1 Ni (×2)", "OH*": "O to 3 Ni"}, "along_the_path": {"before": {"eV_against_the_top_on_the_structures_mesh": -1.41, "parting_C6–H7_Å": 1.13, "forming_H7–O8_Å": 3.12, "bonded": "C to 3 Ni (×2); C to 1 Ni (×2); O to 3 Ni"}, "top": {"eV_against_the_top_on_the_structures_mesh": 0.0, "parting_C6–H7_Å": 1.45, "forming_H7–O8_Å": 1.29, "bonded": "C to 3 Ni (×2); H to 1 Ni; O to 3 Ni"}, "after": {"eV_against_the_top_on_the_structures_mesh": -1.05, "parting_C6–H7_Å": 4.08, "forming_H7–O8_Å": 0.97, "bonded": "C to 3 Ni (×2); O to 3 Ni"}}, "at_the_top": {"bonds_to_the_slab_Å": {"C1–Ni(s)": [1.85, 1.86, 1.9], "C6–Ni(s)": [1.91, 1.95, 2.04], "H7–Ni(s)": [1.8], "O8–Ni(s)": [1.87, 1.91, 2.07]}, "own_bonds_Å": {"C1–C2": 1.42, "C2–H3": 1.09, "C2–C4": 1.39, "C4–H5": 1.1, "C4–C6": 1.43}, "bader_charge_e": -1.43, "bader_charges_e": {"C1": -0.43, "C2": -0.01, "H3": 0.06, "C4": 0.01, "H5": 0.05, "C6": -0.55, "H7": 0.38, "O8": -0.94}, "work_function_eV": {"clean": 5.33, "with_it": 4.86}, "d_band_centre_of_the_bonded_atoms_when_clean_eV": -1.46, "moment_of_the_cell_μB": {"clean": 41.45, "with_it": 39.69}, "largest_move_of_a_slab_atom_Å": 0.14, "wavenumbers_cm-1": "1653i 119 196 252 298 334 380 404 419 462 466 481 683 732 800 869 1059 1086 1134 1307 1356 1361 3029 3057", "structure_Å": "C1 0.00 0.00 1.24; C2 -0.43 -0.33 2.55; H3 0.12 -0.03 3.44; C4 -1.62 -1.07 2.61; H5 -2.03 -1.38 3.58; C6 -2.29 -1.39 1.40; H7 -3.71 -1.51 1.62; O8 -4.97 -1.53 1.33; Ni(s) 1.29 -0.66 0.08; Ni(s) 0.05 1.48 0.11; Ni(s) -1.21 -0.67 -0.06; Ni(s) -3.62 -0.58 0.07; Ni(s) -2.40 -2.82 0.13; Ni(s) -6.15 -0.65 0.12; Ni(s) -4.94 -2.88 0.05"}}, "run_times": ["a search for a fragment's poses with the learned potential PET-MAD (71 atoms): 558 s on 16 vCPUs (Intel Xeon).", "a search for a step's saddles with the learned potential PET-MAD (72 atoms): 1,485 s on 16 vCPUs (AMD EPYC).", "rev-vdW-DF2 search for a saddle and its ends in our DFT code, with the learned potential PET-MAD choosing the steps (72 atoms): 1,970 s on 16 vCPUs (AMD EPYC).", "rev-vdW-DF2 relaxation of a slab in our DFT code (64 atoms): 78 s on 16 vCPUs (AMD EPYC).", "rev-vdW-DF2 single point on a slab in our DFT code, with a search for lower electronic states, 3 runs (64 to 72 atoms): 145 to 262 s each on 16 vCPUs (AMD EPYC, Intel Xeon).", "r²SCAN+rVV10 single point on a slab in our DFT code, with a search for lower electronic states, 2 runs (64 to 72 atoms): 550 to 1,737 s each on 16 vCPUs (Intel Xeon).", "optB88-vdW single point on a slab in our DFT code, with a search for lower electronic states, 2 runs (64 to 72 atoms): 158 to 297 s each on 16 vCPUs (AMD EPYC, Intel Xeon).", "RPBE single point on a slab in our DFT code, with a search for lower electronic states, 2 runs (64 to 72 atoms): 185 to 316 s each on 16 vCPUs (AMD EPYC, Intel Xeon).", "searches for saddles and their ends with a learned potential, and not DFT (72 atoms): 13 s on one shared H100.", "rev-vdW-DF2 force constants of an adsorbate by finite differences in our DFT code, 2 runs (72 atoms): 526 to 1,258 s each on 16 vCPUs (AMD EPYC, Intel Xeon)."]}